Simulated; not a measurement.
{"molecule": "BaH", "what": "The cross section and rate for the ionisation of barium monohydride by electrons, with its polarisability, in the gas", "formula": "HBa", "about": "Each species is calculated as one molecule in vacuum, in its lowest form found. Molecules are chosen to fill series, and some have never been made.", "series": ["The ions of MH, in the gas", "The ions of BaX, in the gas"], "method": {"structure": "The lowest form found of the neutral, a doublet, from starts that the learned potential OrbMol-v2 proposed. It was relaxed in ωB97X-D3(BJ), in PySCF.", "cross_section": "The binary-encounter-Bethe (BEB) model of Kim and Rudd (Phys. Rev. A 50, 3954), a formula with no fitted constant, on the binding and kinetic energies of Hartree–Fock orbitals from PySCF 2.15.1. Those are in def2-TZVP. The level with the largest share (89%) of the orbital that ωB97X-D3(BJ)'s ion lacks is moved to ωB97M-V's vertical ionisation energy, as is any that lies above that, and the others keep Hartree–Fock's energies, which are often too deep. The rates depend strongly on those levels, so they're rougher than the peak. It's the total over all the ions that a collision gives, but leaves out excitation followed by autoionisation. Orbitals of like energies are listed together. Atoms beyond Ne have that basis uncontracted, and SBKJC core potentials, after Huo and Kim (Chem. Phys. Lett. 319, 576). Ionisation from those cores is left out. Ba's 5p shell would add 12% to BaF2's peak.", "on_G₀W₀'s_levels": "The same sum, on ωB97X-D3(BJ)'s orbitals in that basis, with their binding energies from PySCF's G₀W₀ (density-fitted, by analytic continuation), and with no level moved. Each estimates a band of the photoelectron spectrum, without spin–orbit coupling, though beyond about 20 eV a real band often breaks up into satellites. Levels that DFT puts deeper than 40 eV only keep DFT's energies, and are marked so. A level's make-up is Löwdin's, in the free atoms' orbitals. Each spin has levels of its own, which only roughly stand for the ion's multiplets.", "dipole_and_polarisability": "ωB97M-V without its VV10 term, in PySCF, with all electrons in x2c-TZVPPall and diffuse functions. The polarisability is the electronic part alone, from the dipole in small static fields."}, "checks_against_measurements": ["On 13 measured peak cross sections of main-group molecules (etchants, CO2 and halides of Si, Ga, Ge and Sn), BEB on Hartree–Fock's levels is off by a mean of 1.54 Å² (20.6%), and it misses the limits that were set beforehand (20% in values, 50% in their differences, and 85% of those with the right sign). Its mean signed error is -9.8%, and its largest is 3.71 Å². Its differences between related molecules are 38% off, and 10 of the 11 that are clearly not zero have the right sign. On those 13, BEB on G₀W₀'s levels is off by 22.7%, and misses the limits too. On 7 more (alcohols, oxides of nitrogen and C2H2), which are too few to judge, the two are off by 12.5% and 20.6%, or 16.1% and 19.5% with a rough value for SiMe4.", "The rates, and the cross sections away from the peak, aren't checked.", "On 240 measured photoelectron bands up to 20 eV, of 50 small closed-shell molecules with no metal (matched in order), G₀W₀ is off by a mean of 0.24 eV (1.6%) and at most 1.0 eV, which passes the limit of 3% that was set beforehand. On 58 measured first bands of closed shells, many with heavy atoms, G₀W₀ is off by a mean of 0.15 eV (1.3%) and at most 0.5 eV, which passes the limit of 3% that was set beforehand. Radicals' aren't checked.", "On 16 measured polarisabilities (of hydrides, halides, three metallocenes and OsO4), ωB97M-V is off by a mean of 0.31 Å³ (3.6%), which passes the limit of 6% that was set beforehand, as do its trends. It had no case like this one, so this counts as unchecked."], "vertical_ionisation_energy_eV": {"ωB97M-V": 4.68, "PBE0-D3(BJ)": 4.82, "r²SCAN-D4": 4.75, "B2GP-PLYP-D3(BJ)": 4.79, "CCSD(T)": 4.78}, "Hartree–Fock_orbitals_[binding_eV,kinetic_eV,electrons]": [[4.7, 2.3, 1, "moved to the ionisation energy"], [8.0, 9.8, 1], [8.3, 10.1, 1]], "BEB_cross_section_Å²": {"8 eV": 3.64, "10 eV": 5.51, "12 eV": 6.86, "15 eV": 8.11, "20 eV": 9.01, "30 eV": 9.12, "50 eV": 8.01, "70 eV": 6.92, "100 eV": 5.71, "200 eV": 3.64, "500 eV": 1.82, "1000 eV": 1.03}, "its_peak": {"eV": 26, "Å²": 9.22}, "BEB_rate_coefficient_for_Maxwellian_electrons_m³_per_s": {"kT = 2 eV": {"value": 8.4e-15, "with_the_methods'_highest_and_lowest_ionisation_energies": [7.5e-15, 8.4e-15]}, "kT = 3 eV": {"value": 2.4e-14, "with_the_methods'_highest_and_lowest_ionisation_energies": [2.2e-14, 2.4e-14]}, "kT = 5 eV": {"value": 6.3e-14, "with_the_methods'_highest_and_lowest_ionisation_energies": [5.9e-14, 6.3e-14]}, "kT = 10 eV": {"value": 1.4e-13, "with_the_methods'_highest_and_lowest_ionisation_energies": [1.4e-13, 1.4e-13]}}, "on_G₀W₀'s_levels": {"G₀W₀_levels_[binding_eV,kinetic_eV,electrons,make-up]": [[4.9, 2.6, 1, "76% Ba 6s"], [7.6, 10.1, 1, "83% H 1s"], [7.8, 10.3, 1, "81% H 1s"]], "BEB_cross_section_Å²": {"8 eV": 3.21, "10 eV": 5.22, "12 eV": 6.64, "15 eV": 7.95, "20 eV": 8.92, "30 eV": 9.11, "50 eV": 8.05, "70 eV": 6.97, "100 eV": 5.77, "200 eV": 3.68, "500 eV": 1.84, "1000 eV": 1.04}, "its_peak": {"eV": 26, "Å²": 9.18}, "BEB_rate_coefficient_for_Maxwellian_electrons_m³_per_s": {"kT = 2 eV": 7.3e-15, "kT = 3 eV": 2.2e-14, "kT = 5 eV": 6e-14, "kT = 10 eV": 1.4e-13}, "agreement": "Its first level, at 4.88 eV, is 4% above ωB97M-V's vertical ionisation energy. Its peak is within 1% of that on Hartree–Fock's levels, and its rate at kT = 3 eV is 9% below theirs."}, "in_ωB97M-V": {"dipole_moment_D": 3.32, "mean_polarisability_Å³": 37.8}, "atoms_in_ωB97X-D3(BJ)_Å": "Ba 0.000 0.000 0.000; H -1.751 0.584 1.253", "run_times": ["ωB97X-D3(BJ) relaxations of a neutral species, with its vibrations, and its single points in four functionals and with spin–orbit coupling, and its ions at that structure, its Hartree–Fock orbitals and its dipole in small fields, in PySCF (2 atoms): 74 s on 4 vCPUs (AMD EPYC).", "ωB97X-D3(BJ) single points of a neutral and its cation, with the neutral's Hartree–Fock orbitals and G0W0 levels, in PySCF (2 atoms): 9 s on 4 vCPUs (AMD EPYC)."]}